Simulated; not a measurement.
{"molecule": "Ru(OMe)3", "what": "How trimethoxoruthenium ionises, takes up an electron and breaks into ions, in the gas", "formula": "C3H9O3Ru", "ligands": {"OMe": "methoxo"}, "about": "Each species is calculated as one molecule in vacuum, in its lowest form found. Molecules are chosen to fill series, and some have never been made.", "series": ["The ions of M(OMe)3, in the gas", "The ions of RuX3, in the gas", "The ions of Ru(OMe)ₙ, in the gas", "Ions by the loss of OMe from M(OMe)3, in the gas", "Ions by the loss of X from RuX3, in the gas", "Ions by the loss of OMe from Ru(OMe)ₙ, in the gas"], "method": {"program": "PySCF 2.15.1, with density fitting. Our own code converges most of its orbitals, by direct minimisation, moves the atoms, and does some of its sums in a faster order.", "structures": "Relaxed in ωB97X-D3(BJ) and def2-TZVP (def2-SVP on C and H past 12 atoms), with core potentials beyond Kr, and with diffuse s and p functions for an anion. Differences of its forces gave the harmonic vibrations. Hirshfeld's charges and spins rest on spherical, spin-restricted Hartree–Fock atoms in their ground configurations, with fractional fillings.", "search": "A neutral's shapes, conformers and spins were searched with the learned potential OrbMol-v2, and then with DFT. Each ion was relaxed in its likely spins, first in def2-SVP, from the neutral's structure, from forms that the potential proposed and, with up to 8 atoms, from stretched and bent ones. It's the lowest form that any start reached, even if its bonds changed. Other isomers weren't searched for, and may lie lower.", "energies": "Differences of single points on those structures, with all electrons and scalar relativity (X2C), in x2c-TZVPPall with diffuse s, p and d functions (on H, x2c-TZVPall with a diffuse s). Each electronic state is the lowest found in ωB97X-D3(BJ), and the other methods start from it. Open shells are unrestricted, and so is a singlet where that was found to lower it. The main method is ωB97M-V, whose VV10 term is added after convergence, and B2GP-PLYP is a double hybrid. Each species has the spin that is lowest in ωB97M-V, unless all three other functionals put another lower. PBE0, and r²SCAN more so, tend to spread a hole or an extra electron too widely, which makes such ions too stable. An anion counts only if it holds its electron, in ωB97M-V and at its own structure, since the energy of one that doesn't depends on the basis.", "CCSD(T)": "On BHandHLYP's determinant of the same state, in x2c-QZVPPall with diffuse s to f functions (on H, x2c-TZVPPall with diffuse s and p). The empty orbitals are cut to the natural ones with fillings over about 10⁻⁴, and MP2 adds the rest. The valence is correlated, with the outer core of groups 1 to 12 and the filled d shell of groups 13 and 14. It isn't extrapolated to a complete basis.", "shared_terms": "Every method's value includes the same spin–orbit shift, from two-component X2C with Boettger's screening, in a split-valence basis, with 30% exact and 70% non-collinear Slater exchange, whose spin part is scaled where a transition metal's spin would otherwise change. In tests that scaling itself lowered a state by up to 0.14 eV (2% of an ionisation energy), and which states had it isn't recorded. The shift can also miss much of a degenerate level's lowering, which matters most in small radicals of heavy metals. Adiabatic values and thresholds are for 0 K, with the same unscaled zero-point energies. Vertical ones have none. An affinity is positive where the anion lies below the neutral.", "neutrals_whose_search_was_refined_in_PBE0-D3(BJ)_in_dft": ["OCH3"]}, "checks_against_measurements": ["On 24 measured vertical ionisation energies of transition metals' compounds (d⁰ and d¹⁰ halides and oxides, metallocenes and two carbonyls), ωB97M-V is off by a mean of 0.22 eV (2.3%), which passes the limit of 5% that was set beforehand, as do its trends. It had no case like this one, so this counts as unchecked.", "On 23 measured adiabatic ionisation energies of transition metals' compounds (small oxides, carbonyls, Cp compounds and three monofluorides), ωB97M-V is off by a mean of 0.22 eV (2.9%), which passes the limit of 5% that was set beforehand, as do its trends. It had no case like this one, so this counts as unchecked.", "On 36 measured adiabatic electron affinities of transition metals' compounds (mostly oxides and carbonyls, with only two halides), ωB97M-V is off by a mean of 0.20 eV (9.8%), which passes the limit of 12% that was set beforehand, as do its trends. It had no case like this one, so this counts as unchecked.", "On 14 measured vertical detachment energies (two thirds of them of metal halides' closed-shell anions), ωB97M-V is off by a mean of 0.13 eV (2.7%), but that is too few to judge. It gave no value for 1 more. Its mean signed error is -2.0%, and its largest is 0.22 eV. Its differences between related molecules are 17% off, and 5 of the 5 that are clearly not zero have the right sign. The other methods' mean errors are PBE0-D3(BJ) 11.1% on 14, r²SCAN-D4 15.0% on 14, B2GP-PLYP-D3(BJ) 5.4% on 14, CCSD(T) 1.2% on 14.", "On 16 measured thresholds of dissociative ionisation (of halomethanes, three hydrides and three carbonyls), ωB97M-V is off by a mean of 0.25 eV (2.1%), which passes the limit of 3% that was set beforehand, as do its trends. It had no case like this one, so this counts as unchecked.", "Vertical affinities and the other thresholds have no check of their own."], "check_of_the_search": "120 of these molecules, of up to 25 atoms, were drawn at random and calculated again from other starts, with twice the search. Of 63 main-group ones, 59 kept their ionisation energies and adiabatic affinity within 0.05 eV (about 0.5% of an ionisation energy), and in 1 a value changed by over 0.2 eV or only one search found the ion. Of 57 with a transition metal, 54 kept their ionisation energies and adiabatic affinity within 0.05 eV (about 0.5% of an ionisation energy), and in none a value changed by over 0.2 eV or only one search found the ion.", "check_in_a_second_code": "Psi4 1.11 repeated ωB97M-V's single points for 56 small molecules drawn at random, from its own first guess and with no search for the electronic state. Of 99 adiabatic ionisation energies and affinities, 88 agree within 0.02 eV (about 0.2% of an ionisation energy, or 1% of an affinity), and 9 differ by over 0.1 eV. In 8 of those Psi4's total energies are the higher, as they would be if it stopped in a higher state. The median difference is 0.3 meV. ", "doubts": ["Some of these results are doubtful; see the notes after them."], "ionisation": {"vertical_ionisation_energy": {"eV": {"ωB97M-V": 8.08, "PBE0-D3(BJ)": 7.76, "r²SCAN-D4": 7.44, "B2GP-PLYP-D3(BJ)": 7.64, "CCSD(T)": 7.82}, "agreement": "They agree on its sign, and span 0.64 eV (8% of ωB97M-V's).", "of_which_eV": {"spin–orbit": -0.01}}, "adiabatic_ionisation_energy": {"eV": {"ωB97M-V": 7.75, "PBE0-D3(BJ)": 7.49, "r²SCAN-D4": 7.22, "B2GP-PLYP-D3(BJ)": 7.36, "CCSD(T)": 7.55}, "agreement": "They agree on its sign, and span 0.53 eV (7% of ωB97M-V's).", "of_which_eV": {"zero-point": 0.01, "spin–orbit": 0.01}}, "the_ion's_relaxation_from_the_neutral's_structure_in_ωB97M-V_eV": -0.35, "the_orbital_that_is_emptied_in_ωB97M-V": {"percent_on": {"Ru 4d": 84, "O 2p": 11}, "rms_radius_Å": 1.2, "without_that_electron_it_is_a": "triplet"}}, "attachment": {"vertical_electron_affinity": {"eV": {"ωB97M-V": 0.79, "PBE0-D3(BJ)": 0.69, "r²SCAN-D4": 0.62, "B2GP-PLYP-D3(BJ)": 0.81, "CCSD(T)": 0.94}, "agreement": "They agree on its sign, and span 0.32 eV (41% of ωB97M-V's).", "of_which_eV": {"spin–orbit": -0.01}}, "adiabatic_electron_affinity": {"eV": {"ωB97M-V": 1.36, "PBE0-D3(BJ)": 1.18, "r²SCAN-D4": 1.11, "B2GP-PLYP-D3(BJ)": 1.13, "CCSD(T)": 1.3}, "agreement": "They agree on its sign, and span 0.25 eV (18% of ωB97M-V's).", "of_which_eV": {"zero-point": 0.08, "spin–orbit": 0.01}}, "anion's_vertical_detachment_energy": {"eV": {"ωB97M-V": 1.94, "PBE0-D3(BJ)": 1.67, "r²SCAN-D4": 1.56, "B2GP-PLYP-D3(BJ)": 1.74, "CCSD(T)": 1.85}, "agreement": "They agree on its sign, and span 0.38 eV (20% of ωB97M-V's).", "of_which_eV": {"spin–orbit": 0.01}}, "the_ion's_relaxation_from_the_neutral's_structure_in_ωB97M-V_eV": -0.46, "the_extra_electron's_orbital_in_the_relaxed_anion_in_ωB97M-V": {"percent_on": {"Ru 4d": 76, "Ru 5s": 15, "O 2p": 6}, "rms_radius_Å": 1.4, "without_that_electron_it_is_a": "quartet"}}, "breaking": {"a_threshold_is": "The least energy that an electron has to bring, for two parts at rest in their lowest forms. An ion can appear later than that, since no barrier or rate of breaking is calculated, and attachment happens only at the molecule's resonances, which aren't calculated either. A negative threshold means that the step gives out energy. To break a bond into neutrals or an ion pair, an electron usually has to excite the molecule first, which can take several eV more than the energy given. Only the breaks that are listed were calculated, and another, such as one within a ligand or the loss of H2 or HX, may need less.", "breaks": [{"parts": [{"species": "Ru(OMe)2", "name": "dimethoxoruthenium", "spins": {"Ru(OMe)2": "quintet", "Ru(OMe)2⁺": "doublet", "Ru(OMe)2⁻": "quartet"}, "in_ωB97M-V_eV": {"adiabatic ionisation energy": 7.7, "adiabatic electron affinity": 1.54}}, {"species": "OCH3", "name": "methoxy radical", "spins": {"OCH3": "doublet", "OCH3⁺": "singlet", "OCH3⁻": "singlet"}, "in_ωB97M-V_eV": {"adiabatic ionisation energy, to OCH3⁺ (rearranged)": 7.17, "adiabatic electron affinity": 1.46}, "notes": ["OCH3⁺ has 1 stretched or broken C–H bond (1.89 Å) and 1 new O–H contact at a bonding distance (0.98 Å).", "In the search's def2-SVP, the lowest form with the neutral's bonds is a triplet 3.5 eV higher, which may not be a minimum."]}], "thresholds": [{"bond dissociation energy at 0 K": "Ru(OMe)3 → Ru(OMe)2 + OCH3", "eV": {"ωB97M-V": 2.75, "PBE0-D3(BJ)": 2.66, "r²SCAN-D4": 2.89, "B2GP-PLYP-D3(BJ)": 2.91, "CCSD(T)": 2.9}, "agreement": "They agree on its sign, and span 0.25 eV (9% of ωB97M-V's).", "of_which_eV": {"zero-point": -0.18, "spin–orbit": -0.01}}, {"dissociative ionisation": "e⁻ + Ru(OMe)3 → Ru(OMe)2⁺ + OCH3 + 2 e⁻", "eV": {"ωB97M-V": 10.45, "PBE0-D3(BJ)": 10.42, "r²SCAN-D4": 10.52, "B2GP-PLYP-D3(BJ)": 10.33, "CCSD(T)": 10.44}, "agreement": "They agree on its sign, and span 0.19 eV (2% of ωB97M-V's).", "of_which_eV": {"zero-point": -0.14, "spin–orbit": 0.0}, "dissociation_energy_of_Ru(OMe)3⁺_into_these_in_ωB97M-V_eV": 2.7}, {"dissociative ionisation": "e⁻ + Ru(OMe)3 → Ru(OMe)2 + OCH3⁺ (rearranged) + 2 e⁻", "eV": {"ωB97M-V": 9.93, "PBE0-D3(BJ)": 10.02, "r²SCAN-D4": 10.33, "B2GP-PLYP-D3(BJ)": 10.08, "CCSD(T)": 10.05}, "agreement": "They agree on its sign, and span 0.40 eV (4% of ωB97M-V's).", "of_which_eV": {"zero-point": -0.07, "spin–orbit": -0.01}, "dissociation_energy_of_Ru(OMe)3⁺_into_these_in_ωB97M-V_eV": 2.17}, {"dissociative attachment": "e⁻ + Ru(OMe)3 → Ru(OMe)2⁻ + OCH3", "eV": {"ωB97M-V": 1.21, "PBE0-D3(BJ)": 1.33, "r²SCAN-D4": 1.54, "B2GP-PLYP-D3(BJ)": 1.41, "CCSD(T)": 1.35}, "agreement": "They agree on its sign, and span 0.33 eV (27% of ωB97M-V's).", "of_which_eV": {"zero-point": -0.23, "spin–orbit": -0.02}, "dissociation_energy_of_Ru(OMe)3⁻_into_these_in_ωB97M-V_eV": 2.57}, {"dissociative attachment": "e⁻ + Ru(OMe)3 → Ru(OMe)2 + OCH3⁻", "eV": {"ωB97M-V": 1.29, "PBE0-D3(BJ)": 1.28, "r²SCAN-D4": 1.5, "B2GP-PLYP-D3(BJ)": 1.41, "CCSD(T)": 1.36}, "agreement": "They agree on its sign, and span 0.22 eV (17% of ωB97M-V's).", "of_which_eV": {"zero-point": -0.21, "spin–orbit": -0.01}, "dissociation_energy_of_Ru(OMe)3⁻_into_these_in_ωB97M-V_eV": 2.65}, {"ion pair": "e⁻ + Ru(OMe)3 → Ru(OMe)2⁻ + OCH3⁺ (rearranged) + e⁻", "eV": {"ωB97M-V": 8.39, "PBE0-D3(BJ)": 8.7, "r²SCAN-D4": 8.98, "B2GP-PLYP-D3(BJ)": 8.58, "CCSD(T)": 8.49}, "agreement": "They agree on its sign, and span 0.59 eV (7% of ωB97M-V's).", "of_which_eV": {"zero-point": -0.12, "spin–orbit": -0.02}}]}], "notes": ["In ωB97M-V the lowest dissociative ionisation here is e⁻ + Ru(OMe)3 → Ru(OMe)2 + OCH3⁺ (rearranged) + 2 e⁻, at 9.93 eV. It's the lowest in the other methods too.", "Of the thresholds given, the lowest whose ion keeps its own bonds is e⁻ + Ru(OMe)3 → Ru(OMe)2⁺ + OCH3 + 2 e⁻, at 10.45 eV.", "In ωB97M-V the lowest dissociative attachment here is e⁻ + Ru(OMe)3 → Ru(OMe)2⁻ + OCH3, at 1.21 eV. Another is lower in PBE0-D3(BJ) and r²SCAN-D4."]}, "structures": [{"species": "Ru(OMe)3", "spin": "doublet", "⟨S²⟩_in_ωB97M-V": 0.75, "spins_relaxed": ["doublet", "quartet", "sextet"], "electronic_energies_of_other_low_spins_over_this_one_eV": {"quartet": {"ωB97M-V": 0.51, "PBE0-D3(BJ)": 0.44, "r²SCAN-D4": 0.38, "B2GP-PLYP-D3(BJ)": 0.48}}, "starts_relaxed": {"by the learned potential": 74, "by DFT": 5}, "in_ωB97X-D3(BJ)": {"parts": [{"part": "Ru", "count": 1, "Hirshfeld_charge_e": 0.57, "Hirshfeld_spin": 0.9}, {"part": "OMe", "count": 3, "distances_Å": {"Ru–O": 1.838}, "Hirshfeld_charge_e": -0.19, "Hirshfeld_spin": 0.03}], "angles_degrees": {"O–Ru–O": [120]}, "zero_point_energy_eV": 3.42, "atoms_Å": "Ru 0.000 0.000 0.000; C -2.293 -0.160 -1.652; O -1.027 -0.716 -1.346; H -2.308 0.168 -2.706; H -3.078 -0.923 -1.508; H -2.529 0.711 -1.012; C 2.445 1.235 -0.759; O 1.105 1.426 -0.343; H 2.702 0.163 -0.836; H 3.129 1.709 -0.034; H 2.596 1.703 -1.747; C -0.974 -0.151 2.653; O -0.091 -0.705 1.694; H -1.722 -0.905 2.951; H -1.506 0.736 2.261; H -0.403 0.155 3.547"}}, {"species": "Ru(OMe)3⁺", "spin": "triplet", "⟨S²⟩_in_ωB97M-V": 2.01, "spins_relaxed": ["singlet", "triplet", "quintet"], "electronic_energies_of_other_low_spins_over_this_one_eV": {"singlet": {"ωB97M-V": 0.23, "PBE0-D3(BJ)": 0.24, "r²SCAN-D4": 0.21, "B2GP-PLYP-D3(BJ)": 0.31, "note": "This is a mixture of spins (⟨S²⟩ is 0.79 in ωB97M-V), so the pure singlet's gap may differ much."}}, "starts_relaxed": {"by the learned potential": 84, "by DFT": 7}, "in_ωB97X-D3(BJ)": {"parts": [{"part": "Ru", "count": 1, "Hirshfeld_charge_e": 0.84, "Hirshfeld_spin": 1.51}, {"part": "OMe", "count": 2, "distances_Å": {"Ru–O": 1.768}, "Hirshfeld_charge_e": 0.06, "Hirshfeld_spin": 0.17}, {"part": "OMe", "count": 1, "distances_Å": {"Ru–O": 1.78}, "Hirshfeld_charge_e": 0.04, "Hirshfeld_spin": 0.14}], "angles_degrees": {"O–Ru–O": [117, 126]}, "zero_point_energy_eV": 3.428, "atoms_Å": "Ru 0.000 0.000 0.000; C -2.286 -0.080 -1.892; O -1.038 -0.527 -1.330; H -2.122 0.089 -2.965; H -3.031 -0.872 -1.737; H -2.606 0.853 -1.402; C 2.514 1.245 -0.785; O 1.144 1.317 -0.354; H 2.832 0.195 -0.879; H 3.128 1.763 -0.034; H 2.588 1.755 -1.756; C -0.840 -0.103 2.847; O -0.103 -0.527 1.684; H -1.479 -0.939 3.163; H -1.452 0.778 2.603; H -0.109 0.141 3.630"}}, {"species": "Ru(OMe)3⁻", "spin": "triplet", "⟨S²⟩_in_ωB97M-V": 2.01, "spins_relaxed": ["singlet", "triplet", "quintet"], "electronic_energies_of_other_low_spins_over_this_one_eV": {"singlet": {"ωB97M-V": 0.09, "PBE0-D3(BJ)": 0.11, "r²SCAN-D4": 0.13, "B2GP-PLYP-D3(BJ)": 0.04}, "quintet": {"ωB97M-V": 0.33, "PBE0-D3(BJ)": 0.26, "r²SCAN-D4": 0.26, "B2GP-PLYP-D3(BJ)": 0.26}}, "starts_relaxed": {"by the learned potential": 84, "by DFT": 7}, "in_ωB97X-D3(BJ)": {"parts": [{"part": "Ru", "count": 1, "Hirshfeld_charge_e": 0.31, "Hirshfeld_spin": 1.68}, {"part": "OMe", "count": 1, "distances_Å": {"Ru–O": 1.948}, "Hirshfeld_charge_e": -0.45, "Hirshfeld_spin": 0.12}, {"part": "OMe", "count": 1, "distances_Å": {"Ru–O": 1.963}, "Hirshfeld_charge_e": -0.46, "Hirshfeld_spin": 0.11}, {"part": "OMe", "count": 1, "distances_Å": {"Ru–O": 1.937}, "Hirshfeld_charge_e": -0.39, "Hirshfeld_spin": 0.09}], "angles_degrees": {"O–Ru–O": [99, 100, 161]}, "zero_point_energy_eV": 3.336, "atoms_Å": "Ru 0.000 0.000 0.000; C -2.710 -1.166 -0.323; O -1.558 -0.698 -0.940; H -3.300 -1.805 -1.018; H -2.480 -1.772 0.578; H -3.382 -0.339 0.004; C 2.716 0.541 1.030; O 1.595 1.070 0.404; H 3.280 -0.164 0.377; H 2.462 -0.023 1.954; H 3.424 1.350 1.321; C -0.390 -0.257 2.797; O -0.170 -1.010 1.644; H -1.413 0.178 2.836; H 0.324 0.587 2.905; H -0.275 -0.906 3.694"}}], "notes_on_the_results": {"doubts": ["CCSD(T) is unsure, since its triples move it by 0.62 eV for Ru(OMe)3 → Ru(OMe)2 + OCH3.", "The singlet of Ru(OMe)3⁻ lies too close to its triplet to be sure of its spin.", "The methods disagree on the spin of Ru(OMe)2⁺: the quartet is lower in r²SCAN-D4, by up to 0.07 eV. The relaxed Ru(OMe)2⁺ is taken as the doublet in every method."]}, "run_times": ["search over shapes, conformers and spins, with the learned potential OrbMol-v2, 2 runs (11 to 16 atoms): 55 to 70 s each on 4 vCPUs (Intel Xeon).", "ωB97X-D3(BJ) relaxations of a neutral species, with its vibrations, and its single points in four functionals and with spin–orbit coupling, and its ions at that structure, its Hartree–Fock orbitals and its dipole in small fields, in PySCF, 2 runs (11 to 16 atoms): 1,386 to 2,724 s each on 8 vCPUs (AMD EPYC).", "CCSD(T) in a quadruple-zeta basis, in PySCF, 6 runs (16 atoms): 4,072 to 11,004 s each on 32 vCPUs (AMD EPYC, Intel Xeon).", "search over the ions' shapes, conformers and spins, with the learned potential OrbMol-v2, 3 runs (5 to 16 atoms): 34 to 184 s each on 4 vCPUs (AMD EPYC, Intel Xeon).", "ωB97X-D3(BJ) relaxations of a cation, with its vibrations, and its single points in four functionals and with spin–orbit coupling, in PySCF, 2 runs (11 to 16 atoms): 1,051 to 1,965 s each on 8 vCPUs (AMD EPYC, Intel Xeon).", "ωB97X-D3(BJ) relaxations of an anion, with its vibrations, and its single points in four functionals and with spin–orbit coupling, in PySCF, 2 runs (11 to 16 atoms): 1,309 to 3,663 s each on 8 vCPUs (AMD EPYC).", "CCSD(T) in a quadruple-zeta basis, in PySCF, 6 runs (11 atoms): 911 to 3,195 s each on 16 vCPUs (AMD EPYC).", "ωB97X-D3(BJ) relaxations of a neutral species, with its vibrations, and its single points in four functionals and with spin–orbit coupling, and its ions at that structure, its Hartree–Fock orbitals and its dipole in small fields, in PySCF (5 atoms): 64 s on 4 vCPUs (AMD EPYC).", "CCSD(T) in a quadruple-zeta basis, in PySCF, 3 runs (5 atoms): 11 to 30 s each on 4 vCPUs (AMD EPYC).", "ωB97X-D3(BJ) relaxations of a cation, with its vibrations, and its single points in four functionals and with spin–orbit coupling, in PySCF (5 atoms): 71 s on 4 vCPUs (AMD EPYC).", "ωB97X-D3(BJ) relaxations of an anion, with its vibrations, and its single points in four functionals and with spin–orbit coupling, in PySCF (5 atoms): 70 s on 4 vCPUs (AMD EPYC)."]}